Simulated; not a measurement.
{"formula": "YCBr", "space_group": "C2/m", "property": "band gap", "method": {"name": "HSE06, without phonons or spin–orbit coupling", "program": "dft", "known_error": "In our tests HSE06 closed several narrow gaps, of up to 0.3 eV, and an optical one of 0.75 eV. A zero can also be false where the real crystal has a lower symmetry."}, "notes": ["The calculation keeps the crystal's symmetry, so it could miss a gap that needs orbitals or charges to order, or atoms to pair."], "values": {"band_gap_eV": 0.0}, "measured": ["Measured: band gap 0 eV (a metal, no gap)."], "structure": {"cell": {"a": 6.963, "b": 3.767, "c": 9.948, "beta": 99.73}, "sites": [["Y", "4i", 0.0903, 0, 0.3514], ["C", "4i", 0.4123, 0, 0.4614], ["Br", "4i", 0.2981, 0, 0.8396]], "relaxed_in": "r²SCAN+rVV10", "starting_structure": "a calculated one from the Materials Project"}, "ground_state": {"method": "r²SCAN+rVV10", "program": "dft", "energy_above_hull_meV_per_atom": 0, "band_gap_eV": 0.0, "magnetic_order": "none"}, "run_times": {"this_property": ["HSE06 single point with band energies (6 atoms, 120 k-points, bands at 6 k-points): 42 s on 16 vCPUs (AMD EPYC)."]}}